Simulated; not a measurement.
{"step": "SiHF2* → SiHF* + F*", "face": "PtSi(011)", "about": "Part of a network of reactions for the thermal atomic layer deposition of PtSi on itself. The slab was cut from the crystal at rev-vdW-DF2's lattice (a = 5.657, b = 3.626, c = 5.967 Å), and is 8.2 Å thick, with its lowest 50% of atoms held and Si outermost. In rev-vdW-DF2 it had the lowest surface energy of 37 endings of 9 low-index faces that aren't polar, each in its smallest cell, at chemical potentials midway between those of the film's equilibria with its two neighbouring solids. In rev-vdW-DF2's tests of this slab with Cl, CO and an adatom, a finer k-mesh than the energies' moved an energy of adsorption by up to 0.02 eV (1.4%), and more held layers by 0.11 eV (9.7%), where the percentages are of those energies' mean size.", "method": "Plane-wave PAW DFT in our DFT code. rev-vdW-DF2 made the structures and vibrations, from starts that learned potentials proposed, and r²SCAN+rVV10, optB88-vdW and RPBE are single points on those structures. optB88-vdW is close kin to rev-vdW-DF2, so their agreement shows little, and RPBE has no dispersion, so it binds large fragments too weakly. A star marks what is adsorbed. Each fragment is alone in its cell on a clean face, where a film that grows is crowded and rough. Energies are electronic, with no zero-point energy unless they say so. The slab is Pt48Si48, with its lowest 48 atoms held, in a cell of 1.58 nm² by 25 Å, with a dipole correction. Its k-mesh is 2×2 shifted for structures and 2×2 shifted for energies, which are extrapolated from a Gaussian smearing of 0.2 eV. Each energy had a search for lower electronic states. rev-vdW-DF2's also tested for a magnet, and the other methods have spin only where it found one. Wavenumbers are with the slab held still, so by the reduced mass the stretch of a bond to one of its atoms is too low, by up to about half where that atom is much the lighter. Reactants and products are each at their lowest found, and apart, from runs that aren't among those timed here. Atoms count as bonded within 1.22 times the sum of their covalent radii plus 0.1 Å, and hollows of different stacking aren't told apart.", "search": "The learned potential PET-MAD began 18 scans and 40 guesses with the bonds half made, and refined the lowest, which it also tried at 24 other places. Another learned potential climbed from 32 copies of the lowest tops. DFT tried 4 of the lowest paths, and a lower one may exist. Moves between sites and conformers are taken to be faster than the step. One calculator jumped between all these structures, which is the likely cause of any warning on its trajectory's energy.", "known_errors": ["Against 15 barriers of small molecules on Ru, Rh, Ir and NiAl, derived from measurements (three are those of functionals that match molecular beams, one of them RPBE), the mean absolute error was 0.41 eV (46% of the mean size) in rev-vdW-DF2, 0.50 (55%) in r²SCAN+rVV10, 0.35 (39%) in optB88-vdW and 0.16 (18%) in RPBE. On average rev-vdW-DF2 put the 7 from the gas 0.56 eV (77%) too low, the 5 splittings on the surface 0.29 eV (31%) too low and the 3 recombinations 0.28 eV (22%) too high. In rev-vdW-DF2, 29 differences between them of over 0.2 eV (0.87 on average) were 58% off, and 86% had the right sign. So rev-vdW-DF2 missed our pass mark (0.2 eV and 25%, with differences under 50% off and 85% right in sign). RPBE met it. Trends between faces are barely tested. No measured case had a halogen, a precursor or a large ligand, or was on Mo or a silicide.", "A random 162 steps were searched again on PET-MAD alone, about three times as hard and from another seed. In rev-vdW-DF2 its top was over 0.1 eV lower (about 14% of a typical barrier) in 24, and that much higher in 11. Only 10 of the lower ones were converged saddles that lead to the products, and those were at most 0.5 eV lower.", "As a test of the program alone, VASP made r²SCAN+rVV10 single points on the same structures for 1099 steps of smaller fragments without spin. Its barriers differed from our DFT code's by a mean 0.004 eV (0.6% of their mean size), and by at most 0.03."], "outcome": "The top is a saddle that was converged on DFT's forces, with a negative curvature along its mode. DFT relaxations from its two sides gave the structures before and after it. Those could stop at 0.05 eV/Å, so either may be a shelf and no true minimum.", "top_above_the_reactants_eV": {"rev-vdW-DF2": 0.57, "r²SCAN+rVV10": 0.66, "optB88-vdW": 0.62, "RPBE": 0.86, "range": "0.29 eV, 43% of their mean size (0.09 eV without RPBE)"}, "reaction_energy_eV": {"rev-vdW-DF2": -0.21, "r²SCAN+rVV10": -0.21, "optB88-vdW": -0.15, "RPBE": -0.08, "range": "0.13 eV, 80% of their mean size (0.06 eV without RPBE)", "signs": "agree"}, "rates": {"about": "By transition-state theory, at kT/h over the highest in free energy of the top and the two sides, with no tunnelling, diffusion or count of equivalent paths. Where two fragments meet, a constant is per site, and is to be multiplied by both coverages. The adsorbate's atoms vibrate harmonically on a rigid slab, with imaginary modes and those under 50 cm⁻¹ raised to that, which understates the entropy of what is loosely bound.", "°C": [200, 300, 400], "forward": {"rev-vdW-DF2_zero_point_change_to_the_top_eV": -0.04, "rev-vdW-DF2_prefactor_over_the_top_at_300_°C_per_s": "1.1e+12", "log10_rate_constant_per_s": {"rev-vdW-DF2": [6.3, 7.4, 8.1], "r²SCAN+rVV10": [5.4, 6.6, 7.4], "optB88-vdW": [5.8, 6.9, 7.7], "RPBE": [3.2, 4.8, 5.9], "range": [3.1, 2.6, 2.2], "range_without_RPBE": [0.9, 0.8, 0.7]}}, "backward": {"rev-vdW-DF2_zero_point_change_to_the_top_eV": -0.01, "rev-vdW-DF2_prefactor_over_the_top_at_300_°C_per_s": "5.1e+12", "log10_rate_constant_per_s": {"rev-vdW-DF2": [4.5, 6.0, 7.0], "r²SCAN+rVV10": [3.5, 5.2, 6.3], "optB88-vdW": [4.6, 6.0, 7.0], "RPBE": [2.7, 4.5, 5.7], "range": [1.9, 1.5, 1.3], "range_without_RPBE": [1.1, 0.8, 0.7]}}}, "in_rev-vdW-DF2": {"apart": {"SiHF2*": "Si to 1 Si", "F*": "F to 1 Si", "SiHF*": "Si to 2 Pt and 1 Si"}, "along_the_path": {"before": {"eV_against_the_top_on_the_structures_mesh": -0.05, "parting_Si2–F4_Å": 1.87, "bonded": "Si to 1 Pt; F to 1 Si"}, "top": {"eV_against_the_top_on_the_structures_mesh": 0.0, "parting_Si2–F4_Å": 2.29, "bonded": "Si to 1 Pt; F to 1 Si"}, "after": {"eV_against_the_top_on_the_structures_mesh": -0.49, "parting_Si2–F4_Å": 3.37, "bonded": "Si to 2 Pt; F to 1 Si"}}, "at_the_top": {"bonds_to_the_slab_Å": {"Si2–Pt(s)": [2.33], "F4–Si(s)": [1.69]}, "own_bonds_Å": {"F1–Si2": 1.61, "Si2–H3": 1.49, "Si2–F4": 2.29}, "bader_charge_e": -0.22, "bader_charges_e": {"F1": -0.85, "Si2": 2.12, "H3": -0.62, "F4": -0.87}, "work_function_eV": {"clean": 5.07, "with_it": 5.11}, "d_band_centre_of_the_bonded_atoms_when_clean_eV": -3.52, "largest_move_of_a_slab_atom_Å": 0.25, "wavenumbers_cm-1": "96i 63 90 161 164 211 320 493 579 808 838 2147", "structure_Å": "F1 0.00 0.00 2.47; Si2 0.90 0.60 1.28; H3 2.08 1.19 1.97; F4 1.87 -1.48 1.36; Pt(s) -0.14 1.18 -0.72; Si(s) 2.35 -1.99 -0.18"}}, "run_times": ["a search for a fragment's poses with the learned potential PET-MAD (100 atoms): 278 s on 16 vCPUs (AMD EPYC).", "a search for a step's saddles with the learned potential PET-MAD (100 atoms): 946 s on 16 vCPUs (AMD EPYC).", "rev-vdW-DF2 search for a saddle and its ends in our DFT code, with the learned potential PET-MAD choosing the steps, 2 runs (100 atoms): 447 to 896 s each on 16 vCPUs (AMD EPYC).", "rev-vdW-DF2 relaxation of a slab in our DFT code (96 atoms): 43 s on 16 vCPUs (AMD EPYC).", "rev-vdW-DF2 single point on a slab in our DFT code, with a search for lower electronic states, 3 runs (96 to 100 atoms): 25 to 295 s each on 16 vCPUs (AMD EPYC).", "r²SCAN+rVV10 single point on a slab in our DFT code, with a search for lower electronic states, 2 runs (96 to 100 atoms): 137 to 170 s each on 16 vCPUs (AMD EPYC).", "optB88-vdW single point on a slab in our DFT code, with a search for lower electronic states, 2 runs (96 to 100 atoms): 39 to 42 s each on 16 vCPUs (AMD EPYC).", "RPBE single point on a slab in our DFT code, with a search for lower electronic states, 2 runs (96 to 100 atoms): 25 to 27 s each on 16 vCPUs (AMD EPYC).", "searches for saddles and their ends with a learned potential, and not DFT (100 atoms): 20 s on one shared H100.", "rev-vdW-DF2 force constants of an adsorbate by finite differences in our DFT code (100 atoms): 422 s on 16 vCPUs (AMD EPYC)."]}